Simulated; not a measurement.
{"material": "amorphous SiO₂/largely crystalline HfO₂ with an oxide layer of 75% Ge and 25% Nb", "family": "dipole layers between amorphous silica and largely crystalline hafnia", "design": {"dopant": "Nb", "codopant": "Ge", "share": 75}, "added_cations_1e14_per_cm2": {"Ge": 5.44, "Nb": 1.81}, "method": "Learned potentials made this structure. NEP89 quenched the two films, and PET-MAD relaxed them, and then, with every mass set to 25 u, melted the middle of the stack at 5000 K, held it at 3200 K for 4.5 ps, cooled it to 1400 K in 9 ps and then to 100 K, and relaxed it. r²SCAN at 500 eV (PAW, Γ point, dipole correction) then relaxed it for up to 12 steps, towards 0.12 eV/Å. Atoms tagged 0 stayed where the potentials put them, and those tagged 2 moved as one body. The undoped stacks' and crystalline oxides' values were calculated beforehand in the DFT code, with the same PAW files. A threshold shift is the vacuum step of a blank, which is the same stack with a layer of HfO₂, less this stack's.", "check_against_measurements": "This method missed its check: for six elements, differences between mean shifts were 0.32 V off, where 0.25 was allowed and predicting no change gives 0.44. That supports a large change's direction, and not its size. The other quantities are unchecked. No measured shift was compared for Ge. No measured shift was compared for Nb.", "limits": "There is no silicon channel, gate metal or fixed charge, and the layer was put at the interface by hand. The potentials have no explicit long-range electrostatics. PET-MAD's energies favour large dipoles more than r²SCAN's do, so it probably exaggerates differences between layers. The slab's free faces can set its gap. The melt's height is fixed by an assumed volume for each oxide, which the added thickness mostly repeats.", "note": "This is one small glass. Its step scatters from glass to glass by 0.6 to 1.2 V, depending on the layer, so only the mean of many is a prediction. A state's shares are as the DFT code divides it among the atoms, and another division would give other shares.", "zero_of_the_shifts": "The blank only adds HfO₂ to HfO₂, which should shift nothing, yet its vacuum step lies 0.26 ± 0.05 V from that of the stack with no layer, for an unknown cause. So the zero of these shifts is unsure by about that much, and those from the blank were mostly more negative than the measured ones. This layer's mean shift is negative from the blank and positive from the stack with no layer, so the calculation doesn't show which way it moves a threshold.", "threshold_shift_of_all_cells_V": {"mean": -0.084, "standard_error": 0.078, "cells": 128, "mean_from_the_stack_with_no_layer": 0.18}, "r2SCAN": {"vacuum_step_hafnia_less_silica_eV": -0.824, "slab_gap_eV": 2.991, "highest_filled_state_shares": {"Si": 0.0, "O": 0.96, "Hf": 0.04, "Ge": 0.0, "Nb": 0.0}, "lowest_empty_state_shares": {"Si": 0.01, "O": 0.35, "Hf": 0.01, "Ge": 0.03, "Nb": 0.6}, "threshold_shift_V": -0.443, "largest_force_left_eV_per_angstrom": 0.046, "dopants": {"Ge": {"effective_coordination_number": 4.25, "oxygen_bond_angstrom": 1.772, "share_of_its_oxygens_on_Si": 0.26, "share_of_its_oxygens_on_Hf": 0.61}, "Nb": {"effective_coordination_number": 4.33, "oxygen_bond_angstrom": 1.918, "share_of_its_oxygens_on_Si": 0.1, "share_of_its_oxygens_on_Hf": 0.7}}, "Si_O_Si_bridges": 43, "oxygens_on_one_Si": 10, "O_O_bonds": 0}, "structure_from_the_learned_potentials": {"cell_angstrom": [10.5, 10.5, 29.0], "elements": "Si O Si O O O O O O Si O O Si O O O Si O O O Si O O O Si O O O O O Si O Si Si Si Si Si Si O O O O O Si Si O O O Si O O Si O Si Si O O Si O Si O O O O Si O O O O O Si O O O O Hf O O O O Hf O O Hf O Hf Hf O O O O O Hf O Hf O Hf O Hf Hf Hf O Hf O Hf O Hf O Hf O O Hf O O Hf O Hf O O O O O O Hf Hf Hf Hf O O O O Hf O O O O O O O O O Hf O O Ge O O O O Ge O O O Ge O Nb Ge O O O Ge Nb O Ge O O O O O", "tags": "1101011001111011100000001111101011110001110010010010100110011011100100011222211212221212111121121112121222112221121122111211122112222222111122121111111111111111111111111", "positions_angstrom": [[8.544, 1.488, 11.534], [3.624, 1.775, 13.165], [9.562, 9.841, 6.41], [9.903, 6.648, 11.457], [8.583, 8.67, 5.802], [9.979, 1.215, 10.798], [5.447, 6.757, 18.004], [3.155, 3.699, 7.965], [9.185, 4.072, 5.705], [3.617, 5.698, 11.336], [1.408, 10.365, 9.542], [1.121, 7.715, 12.925], [7.486, 7.255, 9.444], [2.905, 9.26, 7.697], [3.645, 9.264, 10.477], [5.872, 3.693, 9.715], [2.432, 9.114, 9.365], [1.441, 1.63, 7.4], [7.373, 2.01, 5.884], [2.531, 6.176, 7.415], [7.741, 3.559, 6.336], [5.068, 5.57, 7.694], [2.299, 7.861, 5.474], [6.284, 1.317, 8.156], [0.549, 0.05, 10.898], [1.605, 2.945, 9.772], [10.234, 9.202, 11.25], [7.74, 4.878, 11.363], [7.816, 0.121, 12.033], [8.574, 0.166, 7.426], [7.312, 9.102, 11.891], [7.752, 3.458, 7.991], [4.136, 8.713, 11.966], [6.865, 2.589, 9.043], [6.231, 4.941, 10.71], [7.102, 3.559, 15.523], [7.122, 0.737, 6.899], [2.515, 6.272, 5.797], [0.587, 4.054, 7.42], [3.602, 9.308, 13.42], [6.21, 6.398, 9.968], [3.562, 5.784, 9.736], [2.121, 0.061, 5.496], [1.067, 1.28, 5.831], [9.141, 5.441, 10.716], [4.037, 5.784, 5.32], [10.129, 0.573, 5.497], [1.571, 7.832, 10.097], [3.575, 5.255, 8.249], [0.416, 9.106, 6.921], [8.796, 2.467, 12.762], [7.108, 8.424, 6.5], [10.221, 4.257, 10.718], [5.492, 5.781, 6.134], [1.964, 9.177, 6.371], [7.756, 8.435, 10.5], [5.706, 9.026, 12.007], [1.657, 3.068, 8.137], [7.347, 8.009, 8.06], [1.204, 3.745, 11.128], [8.699, 6.156, 9.317], [6.373, 9.893, 6.341], [4.995, 4.933, 11.77], [0.316, 1.315, 14.361], [0.516, 7.801, 11.384], [0.985, 2.749, 5.122], [1.237, 5.369, 5.249], [7.664, 2.041, 10.307], [6.233, 7.219, 5.868], [6.572, 4.59, 5.808], [0.334, 4.105, 5.819], [3.017, 3.805, 14.587], [4.106, 9.73, 19.918], [2.346, 8.246, 22.057], [0.583, 3.313, 23.872], [4.094, 7.133, 22.344], [5.84, 5.726, 21.858], [0.584, 4.466, 20.17], [1.87, 4.331, 18.11], [7.599, 0.506, 23.809], [5.88, 0.297, 19.676], [4.09, 3.317, 23.871], [0.589, 0.504, 23.815], [4.088, 1.882, 22.346], [7.287, 2.188, 16.406], [0.594, 7.13, 22.351], [9.535, 5.858, 19.692], [7.586, 3.316, 23.868], [7.296, 1.783, 20.275], [1.387, 6.57, 15.64], [0.8, 1.67, 20.178], [7.943, 9.748, 15.51], [9.337, 4.466, 23.445], [9.088, 3.969, 18.775], [5.767, 5.688, 19.736], [2.333, 0.469, 21.86], [0.479, 3.033, 18.743], [0.456, 9.806, 16.471], [7.778, 2.426, 18.474], [2.336, 4.465, 23.446], [2.356, 0.4, 19.695], [5.838, 2.997, 22.05], [0.934, 7.941, 17.248], [4.087, 5.757, 23.812], [0.584, 1.879, 22.343], [4.101, 8.565, 23.872], [6.66, 0.128, 16.68], [2.49, 6.774, 18.008], [5.84, 4.467, 23.44], [7.594, 8.566, 23.87], [5.845, 8.249, 22.049], [3.929, 8.316, 18.436], [1.87, 1.431, 17.864], [9.338, 5.726, 21.865], [2.243, 5.628, 19.746], [4.025, 1.78, 19.975], [9.348, 9.718, 23.441], [9.348, 8.247, 22.057], [3.988, 4.443, 19.592], [1.644, 0.168, 12.096], [0.684, 6.956, 20.278], [0.599, 8.562, 23.878], [7.603, 6.504, 20.096], [2.465, 4.83, 16.258], [10.088, 3.31, 14.079], [7.59, 1.882, 22.339], [5.847, 9.715, 23.441], [6.245, 3.881, 18.899], [3.333, 8.787, 16.383], [5.842, 0.473, 21.858], [7.586, 5.758, 23.818], [7.594, 7.132, 22.345], [4.091, 0.506, 23.814], [2.336, 2.994, 22.06], [9.343, 0.472, 21.854], [2.331, 5.721, 21.862], [9.971, 6.948, 18.032], [5.607, 1.59, 18.139], [4.085, 6.956, 20.16], [4.111, 5.887, 15.778], [0.588, 5.754, 23.822], [2.346, 9.715, 23.446], [9.759, 1.755, 17.529], [9.337, 3.0, 22.052], [4.585, 3.029, 18.618], [2.52, 0.789, 15.119], [1.111, 2.812, 12.483], [7.931, 8.179, 13.073], [5.592, 9.446, 17.938], [8.018, 8.181, 14.794], [7.664, 0.295, 18.398], [5.885, 3.193, 14.48], [6.65, 4.79, 16.463], [1.856, 1.346, 13.32], [1.94, 9.196, 18.693], [4.199, 2.457, 14.823], [3.662, 9.852, 15.076], [3.973, 3.229, 16.9], [3.716, 7.148, 12.021], [2.239, 4.897, 11.635], [0.382, 6.72, 14.172], [0.656, 1.138, 16.381], [6.545, 7.432, 15.41], [5.686, 6.226, 16.324], [0.144, 5.13, 13.602], [8.501, 3.992, 14.962], [5.028, 0.484, 15.384], [9.587, 7.48, 15.129], [0.818, 3.284, 15.917]]}, "structure_after_r2SCAN": {"cell_angstrom": [10.5, 10.5, 29.0], "elements": "Si O Si O O O O O O Si O O Si O O O Si O O O Si O O O Si O O O O O Si O Si Si Si Si Si Si O O O O O Si Si O O O Si O O Si O Si Si O O Si O Si O O O O Si O O O O O Si O O O O Hf O O O O Hf O O Hf O Hf Hf O O O O O Hf O Hf O Hf O Hf Hf Hf O Hf O Hf O Hf O Hf O O Hf O O Hf O Hf O O O O O O Hf Hf Hf Hf O O O O Hf O O O O O O O O O Hf O O Ge O O O O Ge O O O Ge O Nb Ge O O O Ge Nb O Ge O O O O O", "tags": "1101011001111011100000001111101011110001110010010010100110011011100100011222211212221212111121121112121222112221121122111211122112222222111122121111111111111111111111111", "positions_angstrom": [[8.506, 1.491, 11.511], [3.565, 1.789, 13.014], [9.562, 9.841, 6.41], [9.886, 6.635, 11.398], [8.583, 8.67, 5.802], [9.915, 1.216, 10.726], [5.398, 6.821, 17.73], [3.155, 3.699, 7.965], [9.185, 4.072, 5.705], [3.598, 5.688, 11.326], [1.392, 10.376, 9.501], [1.068, 7.76, 12.836], [7.466, 7.248, 9.429], [2.905, 9.26, 7.697], [3.633, 9.257, 10.413], [5.838, 3.719, 9.674], [2.409, 9.123, 9.331], [1.441, 1.63, 7.4], [7.373, 2.01, 5.884], [2.531, 6.176, 7.415], [7.741, 3.559, 6.336], [5.068, 5.57, 7.694], [2.299, 7.861, 5.474], [6.284, 1.317, 8.156], [0.482, 0.05, 10.825], [1.597, 2.938, 9.761], [10.169, 9.192, 11.122], [7.719, 4.87, 11.335], [7.773, 0.126, 11.995], [8.574, 0.166, 7.426], [7.291, 9.11, 11.806], [7.752, 3.458, 7.991], [4.125, 8.705, 11.886], [6.838, 2.603, 9.034], [6.207, 4.943, 10.696], [7.048, 3.643, 15.265], [7.122, 0.737, 6.899], [2.515, 6.272, 5.797], [0.587, 4.054, 7.42], [3.556, 9.351, 13.281], [6.189, 6.412, 9.98], [3.556, 5.786, 9.728], [2.121, 0.061, 5.496], [1.067, 1.28, 5.831], [9.113, 5.426, 10.673], [4.037, 5.784, 5.32], [10.129, 0.573, 5.497], [1.544, 7.836, 10.028], [3.575, 5.255, 8.249], [0.416, 9.106, 6.921], [8.768, 2.447, 12.747], [7.108, 8.424, 6.5], [10.198, 4.253, 10.656], [5.492, 5.781, 6.134], [1.964, 9.177, 6.371], [7.742, 8.476, 10.412], [5.692, 9.014, 11.943], [1.657, 3.068, 8.137], [7.347, 8.009, 8.06], [1.175, 3.756, 11.094], [8.66, 6.136, 9.278], [6.373, 9.893, 6.341], [4.974, 4.923, 11.76], [0.258, 1.373, 14.294], [0.472, 7.812, 11.298], [0.985, 2.749, 5.122], [1.237, 5.369, 5.249], [7.607, 2.078, 10.315], [6.233, 7.219, 5.868], [6.572, 4.59, 5.808], [0.334, 4.105, 5.819], [2.794, 3.706, 14.448], [4.108, 9.838, 19.681], [2.35, 8.352, 21.789], [0.587, 3.419, 23.604], [4.098, 7.239, 22.076], [5.844, 5.832, 21.59], [0.572, 4.544, 19.867], [1.974, 4.357, 17.904], [7.603, 0.612, 23.541], [5.89, 0.38, 19.42], [4.094, 3.423, 23.603], [0.593, 0.61, 23.547], [4.092, 1.988, 22.078], [7.334, 2.26, 16.106], [0.598, 7.236, 22.083], [9.512, 5.909, 19.445], [7.59, 3.422, 23.6], [7.318, 1.859, 20.015], [1.342, 6.636, 15.512], [0.826, 1.803, 19.893], [7.894, 9.722, 15.308], [9.341, 4.572, 23.178], [9.078, 4.039, 18.489], [5.774, 5.788, 19.48], [2.337, 0.576, 21.593], [0.472, 3.134, 18.402], [0.384, 9.739, 16.277], [7.782, 2.494, 18.22], [2.34, 4.571, 23.178], [2.355, 0.499, 19.458], [5.842, 3.103, 21.783], [0.899, 7.955, 17.16], [4.091, 5.863, 23.544], [0.588, 1.985, 22.076], [4.105, 8.671, 23.604], [6.652, 0.195, 16.441], [2.498, 6.829, 17.801], [5.844, 4.573, 23.172], [7.598, 8.672, 23.602], [5.849, 8.356, 21.781], [3.92, 8.405, 18.227], [1.873, 1.43, 17.594], [9.342, 5.832, 21.597], [2.247, 5.684, 19.51], [4.039, 1.875, 19.71], [9.352, 9.824, 23.174], [9.352, 8.353, 21.789], [4.019, 4.537, 19.372], [1.531, 0.15, 12.058], [0.68, 7.04, 19.989], [0.603, 8.668, 23.61], [7.594, 6.609, 19.843], [2.408, 4.876, 16.039], [10.032, 3.375, 14.052], [7.594, 1.988, 22.072], [5.851, 9.821, 23.173], [6.264, 3.971, 18.679], [3.322, 8.813, 16.198], [5.846, 0.579, 21.59], [7.59, 5.864, 23.55], [7.598, 7.239, 22.077], [4.095, 0.612, 23.546], [2.34, 3.1, 21.792], [9.347, 0.578, 21.586], [2.335, 5.827, 21.594], [9.883, 6.949, 17.78], [5.641, 1.695, 17.885], [4.101, 7.053, 19.916], [4.043, 5.878, 15.473], [0.592, 5.86, 23.555], [2.35, 9.821, 23.178], [9.717, 1.693, 17.39], [9.341, 3.106, 21.784], [4.612, 3.128, 18.387], [2.451, 0.778, 14.956], [1.036, 2.815, 12.422], [7.945, 8.137, 12.912], [5.568, 9.528, 17.685], [7.951, 8.14, 14.628], [7.638, 0.348, 18.145], [5.807, 3.267, 14.252], [6.545, 4.813, 16.255], [1.8, 1.369, 13.226], [1.936, 9.266, 18.502], [4.157, 2.494, 14.656], [3.631, 9.896, 14.919], [3.989, 3.276, 16.666], [3.695, 7.146, 11.984], [2.219, 4.892, 11.606], [0.325, 6.746, 14.06], [0.578, 1.055, 16.234], [6.419, 7.446, 15.12], [5.593, 6.25, 16.067], [0.226, 5.128, 13.521], [8.384, 4.219, 14.66], [4.974, 0.559, 15.198], [9.474, 7.388, 14.993], [0.596, 3.369, 15.944]]}, "run_times": ["melt and quench of 2 cells with the learned potential PET-MAD, 64 runs (169 atoms): 3,325 to 6,371 s each on 4 vCPUs (AMD EPYC, Intel Xeon).", "r²SCAN relaxation, 128 runs (169 atoms): 109 to 1,990 s each on 16 vCPUs (AMD EPYC, Intel Xeon).", "HSE06 single point, 4 runs (169 atoms): 419 to 728 s each on 16 vCPUs (AMD EPYC, Intel Xeon)."]}